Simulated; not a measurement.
{"formula": "La2Mg3Zn", "space_group": "R-3m", "property": "relaxed structure and formation energy", "method": {"name": "r²SCAN", "program": "dft", "known_error": "On alloys and other crystals with few anions or none in our tests, it missed measured formation enthalpies by 0.05 eV per atom and volumes by 1.5% on average. Its competing phases and elements may have used any of our builds. Put on one zero, their energies agreed within 0.13 meV per atom in nine of ten, but about one magnetic run in fifty ended in another state."}, "notes": ["A learned potential took the relaxation's first steps, and DFT finished it. No distortion of lower symmetry was looked for, except any that an order of spins or orbitals brings, so the crystal may be unstable against one.", "The hull is built from a list of measured and predicted phases of these elements, in the same method. Most of those were relaxed by a learned potential and then loosely by DFT, which in a few left the potential's cell as it was.", "The states at the Fermi level are averaged over about 0.1 eV.", "The formation energy is relative to double hcp La, hcp Mg and hcp Zn.", "Our list of phases has no other structure of this formula, so none was compared."], "values": {"formation_energy_eV_per_atom": -0.187, "energy_above_hull_meV_per_atom": 30, "cohesive_energy_eV_per_atom": 2.6, "band_gap_eV": 0.0, "states_at_fermi_level_per_eV_per_atom": 0.63, "unenhanced_sommerfeld_coefficient_mJ_per_K2_per_mol_of_atoms": 1.49, "density_g_per_cm3": 4.42, "volume_Å3_per_atom": 26.07, "magnetic_order": "none", "dimensions_of_bonding": 3, "is_polar": false, "nearest_neighbours_Å": {"Mg–Mg": 3.01, "Mg–Zn": 3.03, "La–Mg": 3.51}, "neighbours": {"La": "9 Mg (3 at 3.51 and 6 at 3.58 Å), 3 Zn at 3.52 Å and 4 La (3 at 3.66 and 1 at 3.85 Å)", "Mg": "4 Mg at 3.01 Å, 2 Zn at 3.03 Å and 6 La (2 at 3.51 and 4 at 3.58 Å) [icosahedron]", "Zn": "6 Mg at 3.03 Å and 6 La at 3.52 Å [icosahedron]"}, "lowest_mixture_of_other_formulas": [{"formula": "LaMg2", "space_group": "Fd-3m", "share_of_atoms": 0.5, "formation_energy_eV_per_atom": -0.15, "structure_is_from": "the Materials Project"}, {"formula": "LaMgZn", "space_group": "P-62m", "share_of_atoms": 0.5, "formation_energy_eV_per_atom": -0.284, "structure_is_by_analogy": true}], "energy_above_that_mixture_meV_per_atom": 30}, "structure": {"cell": {"a": 6.027, "c": 14.918}, "sites": [["La", "6c", 0, 0, 0.371], ["Mg", "9d", 0.5, 0, 0.5], ["Zn", "3a", 0, 0, 0]], "relaxed_in": "r²SCAN", "before_relaxation": {"source": "a calculated one from the Alexandria database", "space_group": "R-3m", "cell": {"a": 6.046, "c": 14.856}, "sites": [["La", "6c", 0, 0, 0.3721], ["Mg", "9d", 0.5, 0, 0.5], ["Zn", "3a", 0, 0, 0]]}}, "notes_on_the_results": {"notes": ["The relaxed crystal is itself among the listed phases, one from Alexandria.", "No lower state came from starting with parallel or opposed spins."]}, "run_times": {"relaxation_and_ground_state": ["The learned potential PET-MAD, first guess at the structure, which DFT may not use (6 atoms): 15 s on 4 vCPUs (AMD EPYC).", "r²SCAN single point, 9 runs: from 8 s (6 atoms, 6×6×6 k-mesh, light settings) to 16 s (12 atoms, 108 k-points, spin-polarised, light settings) on 4 vCPUs (AMD EPYC), summing to 1.7 min.", "r²SCAN single point, 2 runs (12 atoms, 108 k-points, spin-polarised, light settings): 8 to 10 s each on 16 vCPUs (AMD EPYC).", "r²SCAN relaxation (6 atoms, 6×6×6 k-mesh, 5 steps): 12 s on 4 vCPUs (AMD EPYC).", "r²SCAN single point with band energies (6 atoms, 7×7×7 k-mesh, bands at 162 k-points): 15 s on 4 vCPUs (AMD EPYC).", "Together these used 14 vCPU-minutes."]}}